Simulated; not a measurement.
{"formula": "K2SrF4", "space_group": "Pbam", "property": "relaxed structure and formation energy", "method": {"name": "r²SCAN", "program": "dft", "known_error": "On oxides and halides in our tests, it missed measured formation enthalpies by 0.07 eV per atom and volumes by 1% on average. Its competing phases and elements may have used any of our builds. Put on one zero, their energies agreed within 0.13 meV per atom in nine of ten, but about one magnetic run in fifty ended in another state."}, "notes": ["A learned potential took the relaxation's first steps, and DFT finished it. No distortion of lower symmetry was looked for, except any that an order of spins or orbitals brings, so the crystal may be unstable against one.", "The hull is built from a list of measured and predicted phases of these elements, in the same method. Most of those were relaxed by a learned potential and then loosely by DFT, which in a few left the potential's cell as it was.", "A label such as F1 counts that element's sites, in the structure's order.", "The formation energy is relative to bcc K, fcc Sr (ferromagnetic in r²SCAN, unlike the real metal; the moments lower that metal by about 8 meV per Sr atom) and F₂ molecules.", "The gap of a halide in r²SCAN is typically 25 to 35% too narrow, by our tests."], "structure": {"cell": {"a": 6.427, "b": 10.79, "c": 3.814}, "sites": [["K", "4g", 0.0594, 0.3183, 0], ["Sr", "2b", 0, 0, 0.5], ["F", "4g", 0.2246, 0.0421, 0], ["F", "4h", 0.1541, 0.7988, 0.5]], "relaxed_in": "r²SCAN", "before_relaxation": {"source": "a calculated one from the Alexandria database", "space_group": "Pbam", "cell": {"a": 6.507, "b": 11.173, "c": 3.824}, "sites": [["K", "4g", 0.0573, 0.3221, 0], ["Sr", "2b", 0, 0, 0.5], ["F", "4g", 0.227, 0.04, 0], ["F", "4h", 0.1484, 0.8021, 0.5]]}}, "values": {"formation_energy_eV_per_atom": -3.448, "energy_above_hull_meV_per_atom": 42, "cohesive_energy_eV_per_atom": 4.45, "band_gap_eV": 6.76, "gap_is_direct": false, "least_direct_gap_eV": 6.78, "density_g_per_cm3": 3.04, "volume_Å3_per_atom": 18.89, "magnetic_order": "none", "dimensions_of_bonding": 3, "is_polar": false, "nearest_neighbours_Å": {"Sr–F": 2.39, "K–F": 2.63}, "neighbours": {"K": "7 F (6 at 2.63 to 2.78 and 1 at 3.16 Å)", "Sr": "6 F (2 at 2.39 and 4 at 2.43 Å) [SrF₆ octahedron, angles 77 to 103°]", "F1": "2 Sr at 2.43 Å and 3 K (1 at 2.63, 1 at 2.78 and 1 at 3.16 Å)", "F2": "1 Sr at 2.39 Å and 4 K (2 at 2.66 and 2 at 2.67 Å)"}, "shortest_distances_of_other_pairs_Å": {"K–K": 3.54, "Sr–Sr": 3.81, "K–Sr": 3.94}, "lowest_mixture_of_other_formulas": [{"formula": "KF", "space_group": "Fm-3m", "share_of_atoms": 0.571, "formation_energy_eV_per_atom": -2.929, "structure_is_from": "the Materials Project"}, {"formula": "SrF2", "space_group": "Fm-3m", "share_of_atoms": 0.429, "formation_energy_eV_per_atom": -4.24, "structure_is_from": "the Materials Project"}], "energy_above_that_mixture_meV_per_atom": 42}, "notes_on_the_results": {"notes": ["Through its 6 F, Sr shares edges with 2 Sr. That count leaves out K.", "Learned potentials relaxed some other structures of this formula and put them higher, and DFT didn't calculate them. The nearest is in space group I4/mmm, and is estimated to lie about 90 meV per atom higher.", "The relaxed crystal is itself among the listed phases, one from Alexandria.", "No moments survive from a start with parallel spins.", "The band gap is indirect, from the zone-boundary point k = (0, 0, 0.5) to Γ. The least direct gap lies at Γ. Here k is in the reciprocal axes of the conventional cell."]}, "run_times": {"relaxation_and_ground_state": ["The learned potential PET-MAD, first guess at the structure, which DFT may not use (14 atoms): 15 s on 4 vCPUs (AMD EPYC).", "r²SCAN single point, 2 runs (14 atoms): 11 s (36 k-points, spin-polarised) and 16 s (144 k-points) on 4 vCPUs (Intel Xeon 6975P-C).", "r²SCAN relaxation (14 atoms, 36 k-points, 5 steps): 8 s on 4 vCPUs (Intel Xeon 6975P-C).", "r²SCAN single point with band energies, 2 runs (14 atoms, 36 k-points): 8 s (bands at 15 k-points) and 16 s (bands at 78 k-points) on 4 vCPUs.", "Together these used 4.9 vCPU-minutes."]}}